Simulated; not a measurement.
{"formula": "Sr5Ca2Sn3N2", "space_group": "Cmmm", "property": "optical response and colour of a metal", "method": {"name": "r²SCAN", "program": "dft", "known_error": "In our tests on 21 metals, its reflectance near 633 nm missed the measured one by 4 percentage points in the median, but by 19 to 28 in copper, TiN and AuAl₂, and in an earlier test by 38 in VN."}, "notes": ["The spectrum is that of independent particles, without local fields or spin–orbit coupling. The free electrons' damping isn't calculated, but taken as 0.1 eV. The transitions between bands are smeared by 0.1 eV, and their lifetimes, which would smooth peaks and dips, are left out.", "A reflectance is a flat surface's at normal incidence, and the colour is that of its mirror reflection in daylight. They and ε are means over polarisations. The film is free-standing and has that mean ε, and the sunlight is AM1.5G. The sphere is far smaller than the wavelength, and a value for a range is a mean over photon energy. The dip is the lowest clear local minimum from 390 to 750 nm, and its place is only rough.", "The lowest plasmon is taken as the first energy at which ε₁ rises through zero with an ε₂ under 2, or under 5 if that zero is sharp. The strongest peak of energy loss can lie far higher."], "structure": {"cell": {"a": 5.161, "b": 24.661, "c": 5.222}, "sites": [["Sr", "2a", 0, 0, 0], ["Sr", "4i", 0, 0.3985, 0], ["Sr", "4j", 0, 0.1014, 0.5], ["Ca", "4i", 0, 0.201, 0], ["Sn", "2c", 0.5, 0, 0.5], ["Sn", "4j", 0, 0.2877, 0.5], ["N", "4i", 0, 0.1102, 0]], "relaxed_in": "r²SCAN", "starting_structure": "a calculated one from the Open Quantum Materials Database"}, "values": {"unscreened_plasma_energy_of_free_electrons_eV": 1.64, "least_unscreened_plasma_energy_over_polarisations_eV": 0.58, "polarisation_of_plasmon_and_onset": "along a", "lowest_plasmon_eV": 7.4, "interband_onset_eV": null, "reflectance_percent": {"450 nm": 36, "550 nm": 38, "633 nm": 36, "650 nm": 37}, "permittivity_at_633_nm": {"ε1": 7.6, "ε2": 9.2}, "dip_in_reflectance": {"wavelength_nm": 440, "reflectance_percent": 36}, "interband_ε2": {"0.5 eV": 9.6, "0.75 eV": 6.9, "1 eV": 5.4, "1.25 eV": 8.1, "1.5 eV": 10, "2 eV": 9.5, "3 eV": 12, "5 eV": 4.6}, "colour_CIELAB": {"L*": 68, "a*": -1, "b*": 1, "C*": 2}, "sunlight_absorbed_by_an_opaque_piece_percent": 63, "daylight_through_a_10_nm_film_percent": 39, "width_of_hyperbolic_range_eV": 0.0, "absorption_of_a_small_sphere_in_water_um2_per_um3": {"400 to 700 nm": 13, "700 to 1350 nm": 3.8}, "mean_interband_ε2_from_800_to_2500_nm": 7.7}, "ground_state": {"method": "r²SCAN", "program": "dft", "energy_above_hull_meV_per_atom": 14, "magnetic_order": "none"}, "notes_on_the_results": {"notes": ["The free electrons' plasma energy is 1.64 eV (2.3 along a, 0.6 along b and 1.6 along c). The plasmon is given for light polarised along a, where the crystal conducts best. That polarisation's ε₁ first rises through zero at 0.60 eV, but with an ε₂ of 16 that is too damped to count as a plasmon. The lowest zero that is sharp, or has little loss, is the plasmon at 7.40 eV. By axis, the lowest plasmons are: 7.40 eV (a zero at 0.60 eV is too damped) along a, none under 8 eV along b and 7.38 eV (a zero at 0.58 eV is too damped) along c.", "Up to 8 eV, the mean ε₂ of the transitions between bands has local peaks of 12 at 1.7 eV and 13 at 3.3 eV. For light polarised along a, the ε₂ of the transitions between bands is already over 1 at 0.3 eV, the lowest energy that is looked at, so no onset is given. A clear window, in which it stays under 1 just above the plasmon, is looked for only where the plasmon lies under 5 eV.", "At 633 nm, depending on the polarisation, it reflects 41% along a, 34% along b and 33% along c, a contrast of 7 points by the unrounded values.", "The absorption of a small sphere of it in water has no strong, clear peak between 0.5 and 5 eV, but rises to 110 μm² per μm³ by 5 eV. The sphere's plasmon needs ε₁ near −3.5 and a small ε₂.", "From 3.31 eV to 4.21 eV, ε₁ is negative for one polarisation and positive for another, and that is the widest of several such stretches. But to count as hyperbolic it has to be larger in size than ε₂ in both, and no such range is 0.05 eV wide. Within that stretch it comes nearest at 3.56 eV, where ε is −3.2 + 9.6i along a, 2.9 + 12i along b and 1.6 + 10i along c.", "The remaining notes are on the crystal's structure and ground state.", "Another structure of this formula, one from OQMD in space group Cmmm too but with its atoms arranged differently, lies 9 meV per atom below the crystal."]}, "run_times": {"this_property": ["r²SCAN single point with independent-particle optics (12 atoms, 243 k-points, 188 bands, k·p interpolation between the k-points): 2.9 min on 4 vCPUs (Intel Xeon)."]}}